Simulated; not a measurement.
{"formula": "BaZnOSe", "space_group": "Cmcm", "property": "Bader charges", "method": {"name": "r²SCAN, with Bader's analysis of the density", "program": "our DFT code", "known_error": "In our tests on over 100 crystals, our DFT code's and VASP's mean charges of an element differed by 0.01 e in the median, and by about 0.3 e at most, in perchlorates, where our DFT code's match a calculation with all the electrons."}, "notes": ["A Bader charge is not an oxidation state: in a salt it's usually smaller, and in an alloy it also counts how the atoms share the space.", "Our own script averages the atoms' charges, and gives any maximum of the density on a bond between two like atoms of a non-metal or metalloid to those atoms.", "The remaining notes are on the crystal's structure and ground state.", "The gap of an oxide of Zn, Cd, In or tetravalent Sn in r²SCAN is often half the real one."], "values": {"mean_charges_e": {"Ba": 1.51, "Zn": 0.99, "O": -1.39, "Se": -1.12}, "mean_basin_volumes_Å3": {"Ba": 24.8, "Zn": 12.1, "O": 15.0, "Se": 31.9}}, "structure": {"cell": {"a": 4.081, "b": 13.257, "c": 6.187}, "sites": [["Ba", "4c", 0, 0.3977, 0.25], ["Zn", "4c", 0, 0.0932, 0.25], ["O", "4a", 0, 0, 0], ["Se", "4c", 0, 0.6934, 0.25]], "relaxed_in": "r²SCAN", "starting_structure": "a calculated one from the Open Quantum Materials Database"}, "ground_state": {"method": "r²SCAN", "program": "our DFT code", "energy_above_hull_meV_per_atom": 25, "magnetic_order": "none"}, "notes_on_the_results": {"notes": ["The remaining notes are on the crystal's structure and ground state.", "The crystal's relaxation began in space group Pnma with 16 atoms in the primitive cell, and ended within 0.03 Å of the higher symmetry of space group Cmcm."]}, "run_times": {"this_property": ["Our DFT code, r²SCAN single point with Bader charges (8 atoms, 216 k-points): 15 s on 4 vCPUs (AMD EPYC)."]}}